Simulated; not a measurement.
{"series": "A radical breaks one of a surface atom's bonds (the surface: Ge(100)-(2×1), with one F on each dimer atom; the site: 1; the bond: to *GeF (a dimer bond); the atom's end groups: F; the atom's bonds to the solid: 3; the atom that the radical attacks: the reacting one)", "what_changes": "the etchant", "about": "These values are gathered from the members' own records, and the series may have further members that aren't given here. A pair of members is compared in the methods that have both. The methods disagree on it if two put it in opposite orders, each by more than any stated margin, and it's otherwise too close to tell if one is within that margin. Signs are counted likewise. A percentage is null where the mean size is within the margin. Agreement between methods doesn't show that they're right.", "quantities": [{"quantity": "the largest rise on the whole way from the reactants to the products, any desorption included, in eV", "methods_and_checks": ["Plane-wave PAW DFT on slabs in the DFT code, with no zero-point terms. A learned potential proposed the structures, r²SCAN+rVV10 converged them, and any other method is a single point on those. For five abstractions of H from silanes and germane by H or Br atoms in the gas, whose measured activation energies are 0.03 to 0.22 eV, r²SCAN+rVV10 and HSE06-D3(BJ) gave no barrier, and CCSD(T) on r²SCAN+rVV10's paths was 67% too low, so all missed our mark. The highest step of one atom's removal didn't predict the measured activation energies of eight whole etches of Si and SiO₂, and missed our mark. Three of those, all by halogens or their atoms, had a stage for which no path to a stable product was found, and the other five were off by 0.8 eV on average (about 80%). RPBE has no dispersion term, so can put a state that dispersion binds, as it does a large adsorbed molecule, far too high. The methods' agreement is therefore also counted without it. A value “on a cluster” is a hybrid's on the slab, corrected to the named method on a cluster that is cut from it, and so isn't independent of that hybrid's."], "members": [{"member": "Br", "note": "No saddle was found. Its own record lists a doubt. Its path was found by leading the etchant in along one line, and a free one may react elsewhere first.", "r²SCAN+rVV10": 0.0}, {"member": "Cl", "note": "No saddle was found. Its own record lists a doubt. Its path was found by leading the etchant in along one line, and a free one may react elsewhere first.", "r²SCAN+rVV10": 0.0}, {"member": "F", "note": "Its radical was led past another atom, on which a free one would probably rest."}]}, {"quantity": "the reaction energy, in eV", "methods_and_checks": ["Plane-wave PAW DFT on slabs in the DFT code, with no zero-point terms. A learned potential proposed the structures, r²SCAN+rVV10 converged them, and any other method is a single point on those. For five abstractions of H from silanes and germane by H or Br atoms in the gas, whose measured activation energies are 0.03 to 0.22 eV, r²SCAN+rVV10 and HSE06-D3(BJ) gave no barrier, and CCSD(T) on r²SCAN+rVV10's paths was 67% too low, so all missed our mark. The highest step of one atom's removal didn't predict the measured activation energies of eight whole etches of Si and SiO₂, and missed our mark. Three of those, all by halogens or their atoms, had a stage for which no path to a stable product was found, and the other five were off by 0.8 eV on average (about 80%). RPBE has no dispersion term, so can put a state that dispersion binds, as it does a large adsorbed molecule, far too high. The methods' agreement is therefore also counted without it. A value “on a cluster” is a hybrid's on the slab, corrected to the named method on a cluster that is cut from it, and so isn't independent of that hybrid's."], "members": [{"member": "Br", "note": "Its own record lists a doubt.", "r²SCAN+rVV10": -2.15, "HSE06-D3(BJ)": -2.02, "rev-vdW-DF2": -2.12, "RPBE": -1.4, "ωB97M-V on a cluster": -1.95}, {"member": "Cl", "note": "Its own record lists a doubt.", "r²SCAN+rVV10": -2.55, "HSE06-D3(BJ)": -2.4, "rev-vdW-DF2": -2.53, "RPBE": -1.87, "ωB97M-V on a cluster": -2.46}, {"member": "F", "note": "Its own record lists a doubt.", "r²SCAN+rVV10": -3.74, "HSE06-D3(BJ)": -3.45, "rev-vdW-DF2": -3.93, "RPBE": -3.29, "ωB97M-V on a cluster": -3.65}], "agreement": {"margin": 0.03, "all methods but RPBE and ωB97M-V on a cluster": {"on_each_member's_sign": {"agree": 3, "disagree": 0}, "on_each_pair's_order": {"agree": 3, "disagree": 0}}, "all methods": {"on_each_member's_sign": {"agree": 3, "disagree": 0}, "on_each_pair's_order": {"agree": 3, "disagree": 0}}, "HSE06-D3(BJ) against r²SCAN+rVV10": {"on_each_member's_sign": {"agree": 3, "disagree": 0}, "on_each_pair's_order": {"agree": 3, "disagree": 0}, "mean_difference": 0.19, "mean_absolute_difference_as_percent_of_the_mean_size": 6.8, "mean_absolute_difference_in_changes_between_members_as_percent_of_their_mean_size": 10.1}, "rev-vdW-DF2 against r²SCAN+rVV10": {"on_each_member's_sign": {"agree": 3, "disagree": 0}, "on_each_pair's_order": {"agree": 3, "disagree": 0}, "mean_difference": -0.0467, "mean_absolute_difference_as_percent_of_the_mean_size": 2.8, "mean_absolute_difference_in_changes_between_members_as_percent_of_their_mean_size": 13.8}, "RPBE against r²SCAN+rVV10": {"on_each_member's_sign": {"agree": 3, "disagree": 0}, "on_each_pair's_order": {"agree": 3, "disagree": 0}, "mean_difference": 0.627, "mean_absolute_difference_as_percent_of_the_mean_size": 22.3, "mean_absolute_difference_in_changes_between_members_as_percent_of_their_mean_size": 18.9}, "ωB97M-V on a cluster against r²SCAN+rVV10": {"on_each_member's_sign": {"agree": 3, "disagree": 0}, "on_each_pair's_order": {"agree": 3, "disagree": 0}, "mean_difference": 0.127, "mean_absolute_difference_as_percent_of_the_mean_size": 4.5, "mean_absolute_difference_in_changes_between_members_as_percent_of_their_mean_size": 6.9}}}]}